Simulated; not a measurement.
{"material": "amorphous Si₅₂Al₃₅B₁₃ oxide", "family": "silicate glasses and oxynitrides", "design": {"base": "Si", "second": "Al", "second_percent": 35, "third": "B", "third_percent": 13, "fourth": null, "fourth_percent": 0, "nitrogen": 0}, "nominal_atomic_percent": {"Al": 12.68, "B": 4.71, "O": 63.77, "Si": 18.84}, "method": "One cell of this glass, which learned potentials quenched from the melt and DFT then relaxed. One cell's values scatter about the glass's. Springs kept the hot anions from pairing. So fast a quench leaves more disorder than a real glass has, and the composition may really crystallise or unmix. VASP then calculated the cells in r²SCAN+rVV10 at one k-point, without spin. A learned potential proposes how the ions follow a strain or a field, and directions in which it slides are pinned. That can leave one cell's modulus a fifth too high. The moduli are Voigt's averages, an upper bound. Neighbours are counted within 1.32 times the cation's usual distance to its three nearest anions, and their means are over the cations. The mean bond length averages each kind of bond's median. The formation energy is from the elements' crystals and molecules, with no correction. The electrons' responses are plain r²SCAN's. The spectrum is of independent electrons on a finer mesh, with the empty bands raised by HSE06's shift. Tauc's line is fitted where α is 30,000 to 200,000 per cm, and no gap is given where it ends well below the cells' lowest transitions. The index is at 633 nm, from ε∞ in a finite field, with that spectrum's dispersion.", "check_against_measurements": {"summary": "Against measurements on dense films and bulk glasses of oxides and oxynitrides, this method's mean error, and its root-mean-square error in a change, were: density 1% low and 5% (45 cases); Young's modulus 18% low and 21% (29 cases); index 1% high and 3% (34 cases); dielectric constant κ 3% low and 37% (76 cases); Tauc gap 13% low and 23% (31 cases, and 1 with no value). Over amorphous materials of all sorts, they were 1% high and 2% for 50 bond lengths, and 1% high and 13% for 53 coordination numbers. No formation energy or thermal conductivity was compared.", "properties": {"density": {"bar": "met", "least_change_taken_as_resolved": "12%"}, "Young's modulus": {"bar": "missed, with an error in a change of 21% (23% among films), against a bar of 11% and 64% for predicting no change", "least_change_taken_as_resolved": "26%"}, "refractive index": {"bar": "missed, with an error in a change of 4.1% among films, against a bar of 3.5% and 19% for predicting no change", "least_change_taken_as_resolved": "7%"}, "dielectric constant κ": {"bar": "missed, with an error in a change of 37% (45% among films), against a bar of 15% and 90% for predicting no change", "least_change_taken_as_resolved": "57%"}, "Tauc gap": {"bar": "missed, with an error in a change of 23%, against a bar of 9% and 39% for predicting no change", "least_change_taken_as_resolved": "26%"}, "mean bond length": {"bar": "missed, with an error in a change of 2.7% among films, against a bar of 2% and 22% for predicting no change", "least_change_taken_as_resolved": "4%"}, "mean coordination number": {"bar": "missed, with an error in a change of 13% (15% among films), against a bar of 10% and 69% for predicting no change", "least_change_taken_as_resolved": "17%"}}}, "atoms_in_the_cell": {"Al": 13, "B": 5, "O": 65, "Si": 19}, "density_g_per_cm3": 2.323, "youngs_modulus_gpa": 71.582, "mean_coordination": 3.919, "mean_bond_length_angstrom": 1.652, "formation_energy_ev_per_atom": -2.963, "static_dielectric_constant": 4.687, "refractive_index": 1.503, "tauc_gap_ev": 6.805, "bulk_modulus_gpa": 48.648, "shear_modulus_gpa": 28.524, "electronic_dielectric_constant": 2.233, "hse06_gap_between_levels_at_gamma_ev": 6.12, "failures": [], "structure_from_the_learned_potential": {"cubic_cell_side_angstrom": 11.232, "positions_angstrom": {"Al": [[4.357, 3.465, 9.294], [10.838, 2.455, 5.852], [4.797, 1.953, 3.342], [0.006, 7.842, 2.897], [7.914, 2.186, 10.87], [10.683, 2.045, 2.579], [1.48, 9.914, 1.174], [3.969, 4.501, 3.563], [2.283, 9.204, 3.499], [1.549, 0.877, 3.817], [5.591, 3.764, 6.222], [8.098, 8.462, 3.053], [5.14, 1.216, 0.071]], "B": [[7.996, 6.013, 4.258], [5.17, 9.143, 5.723], [0.379, 5.018, 6.507], [10.473, 1.856, 9.948], [2.18, 2.833, 2.704]], "O": [[1.495, 8.344, 2.082], [3.128, 10.09, 0.698], [5.72, 9.837, 0.927], [4.19, 0.552, 10.062], [4.908, 3.008, 11.006], [8.171, 0.238, 5.254], [5.826, 10.296, 5.636], [10.364, 8.327, 6.475], [6.043, 1.035, 4.005], [7.227, 9.899, 3.406], [6.834, 0.629, 10.954], [7.318, 7.556, 1.787], [0.021, 1.731, 4.305], [2.695, 3.169, 9.027], [9.862, 0.571, 2.183], [4.991, 3.531, 2.36], [2.997, 1.925, 3.476], [8.408, 7.293, 4.296], [4.649, 0.77, 1.734], [4.673, 3.391, 4.795], [6.99, 9.35, 9.91], [4.808, 5.129, 9.239], [5.223, 2.835, 7.835], [4.223, 6.108, 4.15], [7.127, 2.867, 1.03], [0.979, 8.341, 4.504], [5.771, 7.952, 5.402], [1.203, 2.214, 6.926], [9.704, 1.621, 6.812], [10.4, 0.528, 9.611], [6.108, 5.364, 0.838], [11.115, 10.101, 0.578], [0.558, 11.005, 7.489], [0.686, 6.254, 6.004], [3.554, 9.428, 8.803], [8.953, 10.318, 7.444], [10.211, 3.614, 2.249], [10.866, 4.166, 5.8], [1.478, 10.667, 2.86], [3.875, 9.085, 6.177], [8.452, 10.078, 0.734], [1.191, 2.084, 2.137], [10.737, 9.221, 8.997], [1.629, 10.809, 9.851], [8.569, 7.881, 8.332], [0.948, 4.672, 7.728], [7.544, 6.819, 10.482], [9.846, 9.026, 2.619], [7.309, 2.953, 9.429], [3.977, 9.632, 3.137], [6.744, 5.614, 4.732], [3.041, 0.52, 7.803], [1.616, 8.516, 7.106], [2.047, 0.189, 5.347], [5.162, 5.546, 6.614], [7.248, 3.459, 6.655], [0.157, 2.691, 9.358], [2.436, 4.139, 2.798], [8.67, 4.994, 3.697], [9.611, 2.287, 10.874], [10.759, 6.246, 2.649], [3.524, 7.011, 7.882], [6.044, 7.361, 8.401], [8.775, 5.459, 1.096], [7.286, 1.002, 7.672]], "Si": [[1.767, 0.614, 6.842], [9.658, 8.934, 7.8], [3.162, 8.532, 7.523], [0.602, 7.842, 6.052], [7.292, 7.867, 9.312], [0.209, 10.677, 9.05], [4.364, 10.312, 1.705], [7.46, 6.331, 0.784], [5.844, 3.799, 0.983], [8.565, 0.503, 6.788], [9.672, 5.082, 2.416], [3.145, 10.946, 9.222], [6.827, 10.972, 4.514], [9.844, 10.351, 1.527], [1.275, 3.214, 8.341], [6.908, 2.545, 7.946], [7.019, 10.223, 0.035], [4.91, 6.255, 8.155], [5.431, 6.423, 5.147]]}}, "structure_relaxed_by_dft": {"cubic_cell_side_angstrom": 11.225, "positions_angstrom": {"Al": [[4.354, 3.458, 9.296], [10.84, 2.453, 5.844], [4.793, 1.956, 3.356], [0.014, 7.834, 2.896], [7.91, 2.188, 10.88], [10.672, 2.035, 2.572], [1.487, 9.896, 1.168], [3.956, 4.493, 3.57], [2.284, 9.196, 3.5], [1.545, 0.869, 3.806], [5.592, 3.763, 6.221], [8.105, 8.455, 3.06], [5.139, 1.22, 0.078]], "B": [[7.986, 6.007, 4.25], [5.166, 9.149, 5.722], [0.39, 5.018, 6.495], [10.468, 1.861, 9.946], [2.173, 2.823, 2.692]], "O": [[1.504, 8.333, 2.083], [3.135, 10.081, 0.698], [5.73, 9.832, 0.941], [4.205, 0.554, 10.053], [4.905, 3.012, 11.007], [8.175, 0.255, 5.254], [5.836, 10.297, 5.636], [10.348, 8.332, 6.466], [6.049, 1.039, 3.996], [7.24, 9.895, 3.409], [6.835, 0.636, 10.955], [7.331, 7.545, 1.797], [0.019, 1.725, 4.298], [2.698, 3.146, 9.023], [9.859, 0.559, 2.173], [4.976, 3.53, 2.368], [2.996, 1.91, 3.466], [8.4, 7.29, 4.31], [4.651, 0.77, 1.738], [4.659, 3.383, 4.803], [6.971, 9.354, 9.899], [4.797, 5.123, 9.231], [5.222, 2.836, 7.835], [4.197, 6.102, 4.158], [7.114, 2.857, 1.048], [0.971, 8.342, 4.499], [5.75, 7.946, 5.406], [1.212, 2.212, 6.912], [9.705, 1.637, 6.818], [10.396, 0.531, 9.609], [6.104, 5.362, 0.85], [11.118, 10.079, 0.566], [0.56, 11.006, 7.486], [0.685, 6.263, 6.002], [3.553, 9.415, 8.808], [8.951, 10.326, 7.446], [10.203, 3.603, 2.237], [10.868, 4.164, 5.787], [1.479, 10.653, 2.849], [3.87, 9.099, 6.182], [8.454, 10.061, 0.723], [1.184, 2.067, 2.127], [10.731, 9.216, 8.989], [1.637, 10.814, 9.841], [8.549, 7.889, 8.323], [0.966, 4.668, 7.711], [7.523, 6.822, 10.473], [9.848, 9.012, 2.612], [7.307, 2.958, 9.44], [3.977, 9.619, 3.145], [6.725, 5.608, 4.71], [3.049, 0.513, 7.787], [1.606, 8.525, 7.102], [2.04, 0.178, 5.333], [5.165, 5.54, 6.612], [7.247, 3.466, 6.659], [0.152, 2.697, 9.344], [2.421, 4.13, 2.807], [8.654, 4.99, 3.673], [9.607, 2.288, 10.881], [10.749, 6.243, 2.64], [3.51, 7.002, 7.856], [6.02, 7.369, 8.394], [8.771, 5.444, 1.073], [7.286, 1.008, 7.677]], "Si": [[1.772, 0.609, 6.829], [9.646, 8.935, 7.795], [3.153, 8.53, 7.519], [0.594, 7.85, 6.049], [7.271, 7.871, 9.3], [0.211, 10.673, 9.048], [4.368, 10.303, 1.713], [7.456, 6.326, 0.78], [5.836, 3.797, 0.994], [8.566, 0.517, 6.79], [9.667, 5.074, 2.398], [3.157, 10.942, 9.214], [6.834, 10.972, 4.512], [9.846, 10.33, 1.517], [1.28, 3.211, 8.333], [6.909, 2.552, 7.953], [7.018, 10.222, 0.034], [4.896, 6.252, 8.147], [5.419, 6.417, 5.145]]}}, "run_times": ["melt and quench on the learned potential PET-MAD-S 1.6, 6 runs (97 to 102 atoms): 4,353 to 7,161 s each on 4 vCPUs (AMD EPYC, Intel Xeon).", "r²SCAN+rVV10 relaxation in VASP, 6 runs (97 to 102 atoms): 160 to 414 s each on 16 vCPUs (AMD EPYC, Intel Xeon).", "r²SCAN response to a field in VASP, 4 runs (97 to 102 atoms): 748 to 1,734 s each on 16 vCPUs (AMD EPYC, Intel Xeon).", "r²SCAN response to a field in VASP (again, by damped steps, as the Born charges had missed their sum rule), 3 runs (102 atoms): 1,578 to 2,540 s each on 16 vCPUs (AMD EPYC).", "r²SCAN+rVV10 force constants in VASP, 4 runs (97 to 102 atoms): 486 to 715 s each on 16 vCPUs (AMD EPYC).", "r²SCAN+rVV10 elastic constants in VASP, 6 runs (97 to 102 atoms): 672 to 2,057 s each on 16 vCPUs (AMD EPYC, Intel Xeon).", "HSE06 levels in VASP, 4 runs (97 to 102 atoms): 112 to 186 s each on 16 vCPUs (AMD EPYC, Intel Xeon).", "r²SCAN optical spectrum in VASP, 4 runs (97 to 102 atoms): 399 to 423 s each on 16 vCPUs (AMD EPYC, Intel Xeon)."]}